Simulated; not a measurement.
{"formula": "C7H6Cl4N2O2", "space_group": "Cc", "property": "spin–orbit splittings at the band edges", "method": {"name": "r²SCAN with spin–orbit coupling", "program": "dft", "known_error": "In our tests on 11 semiconductors with no atom heavier than tellurium, r²SCAN's split-off energies were typically 5% under the measured ones (in Carrier and Wei, arXiv:cond-mat/0403409), while its gaps are usually too narrow, and its spin splittings have had only one test against measurement (Sakano et al., arXiv:1205.3005)."}, "notes": ["The bands, and so the gap, were made self-consistent with spin–orbit coupling, with no atom moved.", "Coordinates of k are in the reciprocal axes of the conventional cell.", "The remaining notes are on the crystal's structure and ground state.", "In a crystal of molecules, the gap in r²SCAN+rVV10 was typically 35 to 45% narrower than by G₀W₀ in our tests."], "structure": {"cell": {"a": 5.551, "b": 17.193, "c": 11.275, "beta": 92.46}, "sites": [["C", "4a", 0, 0.0972, 0], ["C", "4a", -0.0128, 0.3891, 0.9538], ["C", "4a", 0.0767, 0.3786, 0.0713], ["C", "4a", 0.112, 0.3606, 0.8614], ["C", "4a", 0.2913, 0.3411, 0.0919], ["C", "4a", 0.3317, 0.3205, 0.884], ["C", "4a", 0.3639, 0.3242, 0.4699], ["H", "4a", 0.0665, 0.2196, 0.518], ["H", "4a", 0.0443, 0.3667, 0.7705], ["H", "4a", 0.1122, 0.2423, 0.3207], ["H", "4a", 0.3722, 0.3314, 0.1798], ["H", "4a", 0.3187, 0.0802, 0.4372], ["H", "4a", 0.3965, 0.2923, 0.7135], ["O", "4a", 0.2798, 0.2894, 0.5568], ["O", "4a", 0.3604, 0.3041, 0.3648], ["N", "4a", 0.4126, 0.3138, -0.0011], ["N", "4a", 0.461, 0.2899, 0.7995], ["Cl", "4a", 0.3071, 0.1228, 0.0347], ["Cl", "4a", 0.3788, 0.4512, 0.6228], ["Cl", "4a", 0.4138, 0.0887, 0.688], ["Cl", "4a", 0.4866, 0.4668, 0.3764]], "relaxed_in": "r²SCAN+rVV10", "starting_structure": "a measured one from the Crystallography Open Database"}, "values": {"r²SCAN_gap_without_the_coupling_eV": 2.97, "r²SCAN_gap_with_the_coupling_eV": 2.97, "valence_top_at": "near k = (0.5, 0, −0.33)", "conduction_bottom_at": "near k = (0.5, 0, −0.08)", "valence_spin_splitting_meV": 0, "conduction_spin_splitting_meV": 0, "conduction_spin_splitting_coefficient_α_eV_Å": "under 0.05"}, "ground_state": {"method": "r²SCAN+rVV10", "program": "dft", "energy_above_hull_meV_per_atom": 207, "magnetic_order": "none"}, "notes_on_the_results": {"notes": ["Without the coupling, neither edge is a threefold level that lies clear of the other bands, so no split-off energy is given.", "Spins at the valence edge: the band's two branches lie within 1 meV of each other. The edge is a valley away from the k-points at which time reversal makes them meet, so it has no linear coefficient.", "Spins at the conduction edge: the band's two branches lie within 1 meV of each other. Near the zone-boundary point k = (0.5, 0.5, 0) they have no splitting that is linear in k, or one with a coefficient under 0.05 eV Å."]}, "run_times": {"this_property": ["r²SCAN single point (42 atoms, 16 k-points): 18 s on 4 vCPUs (Intel Xeon).", "r²SCAN single point (42 atoms, 96 k-points): 17 s on 16 vCPUs (AMD EPYC).", "r²SCAN single point with band energies, 2 runs (42 atoms, 16 k-points): 14 s (bands at 29 k-points) and 24 s (bands at 61 k-points) on 16 vCPUs (AMD EPYC).", "r²SCAN+SOC single point with band energies (42 atoms, 16 k-points, with a search for the band edges over many further k-points): 1.8 min on 16 vCPUs (AMD EPYC).", "Together these used 44 vCPU-minutes."]}}